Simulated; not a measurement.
{"formula": "YbIn2Se4", "space_group": "Cccm", "property": "lattice thermal conductivity", "of": {"temperature_K": 600}, "method": {"name": "the phonons' Boltzmann equation with three-phonon, four-phonon and isotope scattering but none by electrons, and wave-like tunnelling between branches, on forces from r²SCAN+rVV10", "program": "The DFT code, phono3py 4.13 and FourPhonon 1.3, with our own scripts for the force constants", "known_error": "In our tests near 300 K, some in PBEsol, crystals that were too anharmonic for this method or had imaginary modes came out at 0.3 to 4 times the measured value."}, "notes": ["The crystal is taken as perfectly ordered, and any mixing of its elements on one kind of site, as in a solid solution, would usually lower the conductivity, and greatly if their masses differ widely.", "An element's sites are numbered in the order in which the structure lists them.", "The supercells' electrons are smeared by 0.2 eV, which weakens any anomaly that comes from the Fermi surface.", "Wavevectors q are in the reciprocal axes of the conventional cell.", "The values leave out spin–orbit coupling.", "The remaining notes are on the crystal's structure and ground state.", "r²SCAN binds trivalent Yb too weakly, by about 0.6 eV for each Yb atom beyond its usual error, and divalent YbCl₂ by 0.4, in our tests against measurement.", "r²SCAN puts ytterbium's filled 4f states too high, so the real gap may be much wider than r²SCAN's."], "caution": "Some of these results are doubtful; see the notes after them.", "values": {"conductivity_W_per_m_K": null}, "structure": {"cell": {"a": 6.792, "b": 10.431, "c": 10.553}, "sites": [["Yb", "4a", 0, 0, 0.25], ["In", "8l", 0.0049, 0.2808, 0], ["Se", "8k", 0.25, 0.25, 0.1889], ["Se", "8l", 0.2114, 0.936, 0]], "relaxed_in": "r²SCAN+rVV10", "starting_structure": "a calculated one from the Materials Project"}, "ground_state": {"method": "r²SCAN+rVV10", "program": "dft", "energy_above_hull_meV_per_atom": 40, "magnetic_order": "none"}, "notes_on_the_results": {"notes": ["The conductivity isn't settled, since at 600 K the calculated widths of its phonons are on average 9.0% of their frequencies, and we trust this perturbation theory only up to 8%. The fitted force constants give no imaginary phonon.", "The solution itself came to 0.49 W/(m K), as a mean over directions. That and the figures below may be far off, and count as no values. In our tests, crystals that were too anharmonic mostly came out at 0.4 to 0.9 times their measured conductivities, but CuI at 4 times. The force constants were fitted to the forces in 100 randomly displaced supercells, without the long-range forces of Born charges, which need a gap.", "By direction, the solution came to 0.67 W/(m K) along a, 0.41 along b and 0.41 along c.", "In r²SCAN+rVV10 the crystal has no gap, or one of under 0.1 eV. Heat that electrons carry, which is most of a good metal's, is left out, and so is their scattering of phonons. In our test, InAs, InSb and black phosphorus, whose calculated gaps are under 0.1 eV, came within 13% of their measured conductivities. Cu, TiC and θ-TaN came within 15% of the lattice's part in published calculations that have that scattering, but W was 4 times as high. Al was about 2 to 3.5 times as high as published even without it. TiN, HfN, TaC and NbC, which were checked for their high values, were 4 to 9 times as high as published lattice parts.", "The heat capacity is 1.54 MJ/(m³ K). In displacements as large as classical thermal motion's, the cubic forces are 29% of the harmonic ones. The strongest bonds set that figure, which says little of a loosely held atom. Over all the modes, most of which carry little heat, the phonons' widths are on average 9.0% of their frequencies. Four-phonon collisions make 16% of the scattering of those that carry the heat.", "Half of the heat is carried by phonons below 27 cm⁻¹, and nine tenths below 113, in a spectrum that reaches 252. Half is carried by free paths of over 6.4 nm, in modes that hold 0.75% of the heat capacity. Half is carried by phonons that are faster than 1.6 km/s, and half by those that live longer than 3.6 ps. These medians follow whichever modes still carry the heat, so more scattering can raise them.", "By frequency, in steps of 20 cm⁻¹ from zero, the shares of the heat are 23, 43, 11, 8, 3, 3, 0, 2, 1 and 1%, with 4% above 200. By branch, counted from the lowest at each wavevector, the first 6 carry 14, 26, 25, 4, 4 and 1%, and the other 36 together 27%.", "These are the 8 modes with the largest shares of the heat on this mesh of 630 wavevectors, each with its number of equivalent wavevectors, its frequency, speed and lifetime, and their joint share: branch 3 at q = (1/9, 0, 0), ×2, 23 cm⁻¹, 3.9 km/s, 18 ps, 5.2%; branch 3 at q = (0, 0, 1/5), ×2, 21 cm⁻¹, 3.2 km/s, 16 ps, 3.6%; branch 3 at q = (1/9, 1/7, 0), ×4, 24 cm⁻¹, 3.6 km/s, 8.1 ps, 3.1%; branch 2 at q = (1/9, 0, 1/5), ×4, 18 cm⁻¹, 2.0 km/s, 19 ps, 2.7%; branch 2 at q = (1/9, 1/7, 1/5), ×8, 19 cm⁻¹, 1.9 km/s, 10 ps, 2.3%; branch 3 at q = (1/9, 0, 1/5), ×4, 28 cm⁻¹, 3.1 km/s, 6.8 ps, 2.3%; branch 3 at q = (1/9, 1/7, 1/5), ×8, 29 cm⁻¹, 2.8 km/s, 4.5 ps, 2.1%; branch 2 at q = (1/9, 0, 0), ×2, 9 cm⁻¹, 1.7 km/s, 40 ps, 2.1%. The modes nearest Γ also stand for the longer waves that the mesh misses, so their shares, and those of the lowest frequencies, depend on the mesh. The four-phonon rates are sampled at random, so the lifetime and share of a mode that is scattered mostly that way can be far off.", "It would be 15% higher without four-phonon scattering, the same with one isotope of each element, and 1% lower by relaxation times, which treat every collision as resisting the flow. Tunnelling between modes gives 30% of it, or 0.15 W/(m K), which is left out of the shares of the heat above. Our own correction for the longest sound waves, which phono3py's mesh samples poorly, gives 10% of the conductivity. In grains of 100 nm, whose walls scatter every phonon, it is 0.45 W/(m K), or 92% as much. That includes 0.15 W/(m K) of tunnelling, which was calculated again with the walls' scattering added to the modes' widths. Of the heat in those grains, tunnelling aside, half is carried below 30 cm⁻¹ and nine tenths below 120, and the lowest three branches carry 60%. With tunnelling, the conductivity within such a grain is 0.59 W/(m K) along a, 0.38 along b and 0.36 along c. Tunnelling isn't calculated again for the mean values without four-phonon scattering and with one isotope of each element, but is held at 0.15 W/(m K).", "By the fitted force constants, the lowest optical mode at Γ is 38 cm⁻¹, with 58% of its kinetic energy on Yb, 22% on In and 21% on Se (18% on Se1); and the lowest mode of the waves that double the cell, at q = (0, 0, 1/2), is 21 cm⁻¹, moving the atoms mostly along b, with 44% of its kinetic energy on Se (23% on Se2 and 21% on Se1), 32% on In and 25% on Yb. Under 40 cm⁻¹ the fit can be off by tens of cm⁻¹, and can hide a weak instability. A mode can be low because its atoms are heavy, so these shares needn't show which atom is held most loosely.", "At 600 K its phonons are strongly damped. Heat then also shifts their frequencies, which is left out, and can change the value by a third or more.", "A separate calculation of its harmonic spectrum, by frozen waves, found no imaginary mode at its own wavevectors.", "The remaining notes are on the crystal's structure and ground state.", "Spin–orbit coupling takes the ground state's density of states at the Fermi level from 0.00 to 5.67 per eV per atom."]}, "run_times": {"this_property": ["Drawing of randomly displaced supercells: 1 s on 4 vCPUs (AMD EPYC).", "r²SCAN+rVV10 single point, 104 runs: from 16 s (56 atoms, 2×2×2 k-mesh) to 2.9 min (70 atoms, 48 k-points) on 16 vCPUs, summing to 2.0 h.", "phono3py and FourPhonon, phonon Boltzmann transport with three-phonon scattering and randomly sampled four-phonon processes, after a fit of force constants to given forces (14 atoms, 630 three-phonon q-points): 5.4 min on 16 vCPUs (AMD EPYC).", "Together these used 33 vCPU-hours."]}}